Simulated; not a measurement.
{"formula": "CoNiP", "space_group": "F-43m", "property": "optical response and colour of a metal", "method": {"name": "r²SCAN", "program": "dft", "known_error": "In our tests on 21 metals, its reflectance near 633 nm missed the measured one by 4 percentage points in the median, but by 19 to 28 in copper, TiN and AuAl₂, and in an earlier test by 38 in VN."}, "notes": ["The spectrum is that of independent particles, without local fields or spin–orbit coupling. The free electrons' damping isn't calculated, but taken as 0.1 eV. The transitions between bands are smeared by 0.1 eV, and their lifetimes, which would smooth peaks and dips, are left out.", "A reflectance is a flat surface's at normal incidence, and the colour is that of its mirror reflection in daylight. They and ε are means over polarisations. The film is free-standing and has that mean ε, and the sunlight is AM1.5G. The sphere is far smaller than the wavelength, and a value for a range is a mean over photon energy.", "These are the figures of the magnetic order that is given, and can change much with that order. The plasma energy and colour can be far off if the moments are false. Its magnetic order, with its orbitals, has less symmetry than the structure, and so adds to any difference between polarisations. Domains, or warmth, would average that part out.", "The lowest plasmon is taken as the first energy at which ε₁ rises through zero with an ε₂ under 2, or under 5 if that zero is sharp. The strongest peak of energy loss can lie far higher. Over 8 eV ε₁ often grazes zero, so the plasmon can be many eV wide, and another zero could have counted. Its energy hasn't been tested against measurement.", "The remaining notes are on the crystal's structure and ground state.", "r²SCAN can give a metal moments that are too large, or that the real one lacks, and can choose the wrong order."], "structure": {"cell": {"a": 5.162}, "sites": [["Co", "4a", 0, 0, 0], ["Ni", "4b", 0.5, 0.5, 0.5], ["P", "4c", 0.25, 0.25, 0.25]], "relaxed_in": "r²SCAN", "starting_structure": "a calculated one from the Alexandria database"}, "values": {"unscreened_plasma_energy_of_free_electrons_eV": 4.78, "polarisation_of_plasmon_and_onset": "in the direction in which the crystal conducts best", "lowest_plasmon_eV": 21.84, "interband_onset_eV": null, "reflectance_percent": {"450 nm": 44, "550 nm": 53, "633 nm": 57, "650 nm": 58}, "permittivity_at_633_nm": {"ε1": -4.7, "ε2": 17}, "interband_ε2": {"0.5 eV": 33, "0.75 eV": 27, "1 eV": 33, "1.25 eV": 32, "1.5 eV": 25, "2 eV": 17, "3 eV": 12, "5 eV": 7.2}, "plasmonic_quality_−ε1/ε2_at_633_nm": 0.27, "colour_CIELAB": {"L*": 78, "a*": 1, "b*": 8, "C*": 8}, "sunlight_absorbed_by_an_opaque_piece_percent": 41, "daylight_through_a_10_nm_film_percent": 30, "width_of_hyperbolic_range_eV": null, "absorption_of_a_small_sphere_in_water_um2_per_um3": {"400 to 700 nm": 19, "700 to 1350 nm": 5.2}, "mean_interband_ε2_from_800_to_2500_nm": 30}, "ground_state": {"method": "r²SCAN", "program": "dft", "energy_above_hull_meV_per_atom": 0, "magnetic_order": "antiferromagnetic"}, "notes_on_the_results": {"notes": ["The DFT code found the electrons' ground state again for the spectrum, with its own PAW datasets, at the structure that an earlier build had relaxed. The spectrum's ε₁ includes, at each photon energy, the part from the empty bands above those that are summed, and from the atoms' cores where their datasets allow that.", "The free electrons' plasma energy is 4.78 eV (5.1 along b, 5.1 along a and 4.1 along c). The plasmon is given for light polarised in the direction in which the crystal conducts best. That polarisation's ε₁ first rises through zero at 2.74 eV, but with an ε₂ of 11 that is too damped to count as a plasmon. The lowest zero that is sharp, or has little loss, is the plasmon at 21.84 eV.", "Up to 8 eV, the mean ε₂ of the transitions between bands has a local peak of 33 at 1.1 eV. For light polarised in the direction in which the crystal conducts best, the ε₂ of the transitions between bands is already over 1 at 0.3 eV, the lowest energy that is looked at, so no onset is given. A clear window, in which it stays under 1 just above the plasmon, is looked for only where the plasmon lies under 5 eV.", "Between 0.5 and 5 eV, a small sphere of it in water absorbs with its most prominent peak at 4.20 eV, where its cross-section for each volume is 44 μm² per μm³ and ε is 0.11 + 7.5i for the polarisation that absorbs most. By 5 eV that cross-section has risen further, to 64. The sphere's plasmon needs ε₁ near −3.5 and a small ε₂.", "From 0.84 eV to 1.29 eV, ε₁ is negative for one polarisation and positive for another, and that is the widest of several such stretches. But to count as hyperbolic it has to be larger in size than ε₂ in both, and no such range is 0.05 eV wide. Within that stretch it comes nearest at 1.20 eV, where ε is −7.3 + 35i along b and 1.3 + 33i along c.", "The order of its spins splits polarisations that the structure makes alike, so its contrast between polarisations and any hyperbolic range may owe something to that order, and aren't given as values."]}, "run_times": {"this_property": ["r²SCAN single point with independent-particle optics (6 atoms, 2,916 k-points, 46 empty bands, k·p interpolation between the k-points, spin-polarised): 48 s on 16 vCPUs (Intel Xeon)."]}}